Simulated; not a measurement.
{"material": "amorphous GeO₂ on GaN", "family": "amorphous insulators on GaN and silicon carbide", "design": {"channel": "GaN", "host": "Ge", "guest": null, "share": 0.3, "nitrogen": 0}, "what": "one periodic stack of amorphous GeO₂ and GaN(0001), with two interfaces", "formula": "Ga120Ge40H18N120O89", "method": "Quenched from the melt with the learned potential PET-MAD, and partly relaxed in r²SCAN with the channel's inner planes held. The barriers use this stack's line-up, HSE06 edges for the channel, and dielectric-dependent PBE0 edges for the vibrating glass. The channel is two mirrored halves, whose backs are capped with hydrogen and face each other across a gap.", "check_against_measurements": {"summary": "Barriers for holes were compared with 18 photoemission values from three groups, mostly of simple oxides on GaN. A change of insulator within one group's values was 0.63 eV off, against 1.03 eV for predicting no change, but among the metal oxides alone it was hardly better than predicting no change. Barriers for electrons failed the same check (1.6 eV off, no better than no change), and oxynitrides, the interface's own dipole and the other properties are unchecked.", "properties": {"barrier for holes": {"bar": "missed, with an error in a change of 0.63 eV, where 0.5 was allowed and predicting no change gives 1.03", "least_change_taken_as_resolved": "0.65 eV"}}, "failed": {"barrier for electrons": "an error in a change of 1.63 eV, against a bar of 0.50 and 1.60 for predicting no change"}}, "known_limit": "Against 12 measured cases on GaN and SiC, ten of this method's conduction edges were within about 0.8 eV, as often high as low. MgO's was about 3 eV too low, and that of an oxide of Al and Ti 1.5 eV too high. So a change in the barrier for electrons between insulators was no better than predicting none.", "caveats": ["By our own rule, a cell is partly crystallised if its cations' strongest Bragg peak is over half a perfect crystal's. Glassy ones have 0.15 to 0.4 of it, and some lie between.", "The hybrid's gaps of these glasses can miss those of real films by about 2 eV either way. Silica's is 9.9 eV against a measured 8.9 (Afanas'ev and Stesmans, 2000), and MgO's barriers on GaN are 2.3 eV for holes and 0.1 for electrons, against a measured 1.2 and 2.8 (Supardan and colleagues, 2019)."], "quench_ps": 14.1, "partly_crystallised": false, "strongest_bragg_peak_of_the_cations": 0.207, "barriers_ev": {"electrons": 1.075, "holes": 2.416}, "r2scan_gap_at_one_k_point_ev": 1.936, "largest_force_left_ev_angstrom": 0.061, "structure_from_learned_potential": {"lattice_angstrom": [[9.567, 5.524, 0.0], [-9.567, 5.524, 0.0], [0.0, 0.0, 50.251]], "sites_fractional": [["Ga", 0.9984, 0.5048, 0.5598], ["Ga", 0.1579, 0.8262, 0.5594], ["Ga", 0.0009, 0.0038, 0.5589], ["Ga", 0.1661, 0.3338, 0.5576], ["Ga", 0.318, 0.651, 0.5577], ["Ga", 0.3344, 0.1665, 0.5583], ["Ga", 0.5044, 0.503, 0.5595], ["Ga", 0.6669, 0.8361, 0.5567], ["Ga", 0.4975, 0.0001, 0.5556], ["Ga", 0.6762, 0.3541, 0.5603], ["Ga", 0.8449, 0.6688, 0.5582], ["Ga", 0.8335, 0.1731, 0.5573], ["N", 0.1625, 0.6675, 0.5443], ["N", 0.3302, 0.9976, 0.5455], ["N", 0.1682, 0.1659, 0.5456], ["N", 0.3321, 0.4953, 0.5441], ["N", 0.4932, 0.8274, 0.5466], ["N", 0.4996, 0.3345, 0.5462], ["N", 0.6737, 0.672, 0.5471], ["N", 0.832, 0.0046, 0.5459], ["N", 0.6645, 0.1731, 0.5469], ["N", 0.8353, 0.5044, 0.5434], ["N", 0.002, 0.8412, 0.5447], ["N", 0.0001, 0.3364, 0.5453], ["Ga", 0.1652, 0.6667, 0.5065], ["Ga", 0.3314, 0.9992, 0.5068], ["Ga", 0.1669, 0.1663, 0.5069], ["Ga", 0.333, 0.4989, 0.5063], ["Ga", 0.498, 0.8314, 0.5067], ["Ga", 0.5002, 0.3335, 0.5073], ["Ga", 0.668, 0.6664, 0.5072], ["Ga", 0.8342, 0.001, 0.5067], ["Ga", 0.667, 0.1692, 0.5071], ["Ga", 0.8338, 0.5003, 0.5061], ["Ga", 0.0006, 0.8342, 0.5067], ["Ga", 0.0007, 0.335, 0.5069], ["N", 0.0, 0.5, 0.4939], ["N", 0.1667, 0.8333, 0.4939], ["N", 0.0, 0.0, 0.4939], ["N", 0.1667, 0.3333, 0.4939], ["N", 0.3333, 0.6667, 0.4939], ["N", 0.3333, 0.1667, 0.4939], ["N", 0.5, 0.5, 0.4939], ["N", 0.6667, 0.8333, 0.4939], ["N", 0.5, 0.0, 0.4939], ["N", 0.6667, 0.3333, 0.4939], ["N", 0.8333, 0.6667, 0.4939], ["N", 0.8333, 0.1667, 0.4939], ["Ga", 0.0, 0.5, 0.455], ["Ga", 0.1667, 0.8333, 0.455], ["Ga", 0.0, 0.0, 0.455], ["Ga", 0.1667, 0.3333, 0.455], ["Ga", 0.3333, 0.6667, 0.455], ["Ga", 0.3333, 0.1667, 0.455], ["Ga", 0.5, 0.5, 0.455], ["Ga", 0.6667, 0.8333, 0.455], ["Ga", 0.5, 0.0, 0.455], ["Ga", 0.6667, 0.3333, 0.455], ["Ga", 0.8333, 0.6667, 0.455], ["Ga", 0.8333, 0.1667, 0.455], ["N", 0.1667, 0.6667, 0.4422], ["N", 0.3333, 1.0, 0.4422], ["N", 0.1667, 0.1667, 0.4422], ["N", 0.3333, 0.5, 0.4422], ["N", 0.5, 0.8333, 0.4422], ["N", 0.5, 0.3333, 0.4422], ["N", 0.6667, 0.6667, 0.4422], ["N", 0.8333, 1.0, 0.4422], ["N", 0.6667, 0.1667, 0.4422], ["N", 0.8333, 0.5, 0.4422], ["N", 0.0, 0.8333, 0.4422], ["N", 1.0, 0.3333, 0.4422], ["Ga", 0.1667, 0.6667, 0.4033], ["Ga", 0.3333, 1.0, 0.4033], ["Ga", 0.1667, 0.1667, 0.4033], ["Ga", 0.3333, 0.5, 0.4033], ["Ga", 0.5, 0.8333, 0.4033], ["Ga", 0.5, 0.3333, 0.4033], ["Ga", 0.6667, 0.6667, 0.4033], ["Ga", 0.8333, 1.0, 0.4033], ["Ga", 0.6667, 0.1667, 0.4033], ["Ga", 0.8333, 0.5, 0.4033], ["Ga", 0.0, 0.8333, 0.4033], ["Ga", 1.0, 0.3333, 0.4033], ["N", 0.0, 0.5, 0.3906], ["N", 0.1667, 0.8333, 0.3906], ["N", 0.0, 0.0, 0.3906], ["N", 0.1667, 0.3333, 0.3906], ["N", 0.3333, 0.6667, 0.3906], ["N", 0.3333, 0.1667, 0.3906], ["N", 0.5, 0.5, 0.3906], ["N", 0.6667, 0.8333, 0.3906], ["N", 0.5, 0.0, 0.3906], ["N", 0.6667, 0.3333, 0.3906], ["N", 0.8333, 0.6667, 0.3906], ["N", 0.8333, 0.1667, 0.3906], ["Ga", 0.0, 0.5, 0.3516], ["Ga", 0.1667, 0.8333, 0.3516], ["Ga", 0.0, 0.0, 0.3516], ["Ga", 0.1667, 0.3333, 0.3516], ["Ga", 0.3333, 0.6667, 0.3516], ["Ga", 0.3333, 0.1667, 0.3516], ["Ga", 0.5, 0.5, 0.3516], ["Ga", 0.6667, 0.8333, 0.3516], ["Ga", 0.5, 0.0, 0.3516], ["Ga", 0.6667, 0.3333, 0.3516], ["Ga", 0.8333, 0.6667, 0.3516], ["Ga", 0.8333, 0.1667, 0.3516], ["N", 0.1667, 0.6667, 0.3389], ["N", 0.3333, 1.0, 0.3389], ["N", 0.1667, 0.1667, 0.3389], ["N", 0.3333, 0.5, 0.3389], ["N", 0.5, 0.8333, 0.3389], ["N", 0.5, 0.3333, 0.3389], ["N", 0.6667, 0.6667, 0.3389], ["N", 0.8333, 1.0, 0.3389], ["N", 0.6667, 0.1667, 0.3389], ["N", 0.8333, 0.5, 0.3389], ["N", 0.0, 0.8333, 0.3389], ["N", 1.0, 0.3333, 0.3389], ["H", 0.3333, 1.0, 0.3186], ["H", 0.1667, 0.1667, 0.3186], ["H", 0.3333, 0.5, 0.3186], ["H", 0.5, 0.8333, 0.3186], ["H", 0.6667, 0.6667, 0.3186], ["H", 0.6667, 0.1667, 0.3186], ["H", 0.8333, 0.5, 0.3186], ["H", 0.0, 0.8333, 0.3186], ["H", 1.0, 0.3333, 0.3186], ["Ga", 0.0054, 0.5117, 0.9988], ["Ga", 0.1728, 0.8419, 0.001], ["Ga", 0.0028, 0.0044, 0.0013], ["Ga", 0.1707, 0.3362, 0.0059], ["Ga", 0.3388, 0.6744, 0.0003], ["Ga", 0.3342, 0.1661, 0.9983], ["Ga", 0.5093, 0.5056, 0.9967], ["Ga", 0.6695, 0.8345, 0.0009], ["Ga", 0.5079, 0.0049, 0.9981], ["Ga", 0.6759, 0.3368, 0.0003], ["Ga", 0.8319, 0.6639, 0.9986], ["Ga", 0.836, 0.1672, 0.0019], ["N", 0.1719, 0.6745, 0.0137], ["N", 0.3412, 0.0055, 0.0125], ["N", 0.1711, 0.1704, 0.0139], ["N", 0.3398, 0.504, 0.0114], ["N", 0.5052, 0.8392, 0.013], ["N", 0.5029, 0.3344, 0.0106], ["N", 0.6688, 0.6676, 0.013], ["N", 0.8363, 0.0028, 0.0144], ["N", 0.671, 0.1684, 0.0138], ["N", 0.8391, 0.5036, 0.0136], ["N", 0.0012, 0.8346, 0.0118], ["N", 0.0036, 0.3394, 0.0117], ["Ga", 0.1672, 0.6677, 0.0517], ["Ga", 0.3352, 0.001, 0.0512], ["Ga", 0.1675, 0.1657, 0.0525], ["Ga", 0.3368, 0.5027, 0.0516], ["Ga", 0.5012, 0.8352, 0.0514], ["Ga", 0.5004, 0.3337, 0.0503], ["Ga", 0.6672, 0.6665, 0.0513], ["Ga", 0.8332, 0.9998, 0.0523], ["Ga", 0.6662, 0.1664, 0.0518], ["Ga", 0.8342, 0.5007, 0.0516], ["Ga", 0.9994, 0.8323, 0.0511], ["Ga", 0.999, 0.3346, 0.0519], ["N", 0.0, 0.5, 0.0644], ["N", 0.1667, 0.8333, 0.0644], ["N", 0.0, 0.0, 0.0644], ["N", 0.1667, 0.3333, 0.0644], ["N", 0.3333, 0.6667, 0.0644], ["N", 0.3333, 0.1667, 0.0644], ["N", 0.5, 0.5, 0.0644], ["N", 0.6667, 0.8333, 0.0644], ["N", 0.5, 0.0, 0.0644], ["N", 0.6667, 0.3333, 0.0644], ["N", 0.8333, 0.6667, 0.0644], ["N", 0.8333, 0.1667, 0.0644], ["Ga", 0.0, 0.5, 0.1034], ["Ga", 0.1667, 0.8333, 0.1034], ["Ga", 0.0, 0.0, 0.1034], ["Ga", 0.1667, 0.3333, 0.1034], ["Ga", 0.3333, 0.6667, 0.1034], ["Ga", 0.3333, 0.1667, 0.1034], ["Ga", 0.5, 0.5, 0.1034], ["Ga", 0.6667, 0.8333, 0.1034], ["Ga", 0.5, 0.0, 0.1034], ["Ga", 0.6667, 0.3333, 0.1034], ["Ga", 0.8333, 0.6667, 0.1034], ["Ga", 0.8333, 0.1667, 0.1034], ["N", 0.1667, 0.6667, 0.1161], ["N", 0.3333, 1.0, 0.1161], ["N", 0.1667, 0.1667, 0.1161], ["N", 0.3333, 0.5, 0.1161], ["N", 0.5, 0.8333, 0.1161], ["N", 0.5, 0.3333, 0.1161], ["N", 0.6667, 0.6667, 0.1161], ["N", 0.8333, 1.0, 0.1161], ["N", 0.6667, 0.1667, 0.1161], ["N", 0.8333, 0.5, 0.1161], ["N", 0.0, 0.8333, 0.1161], ["N", 1.0, 0.3333, 0.1161], ["Ga", 0.1667, 0.6667, 0.1551], ["Ga", 0.3333, 1.0, 0.1551], ["Ga", 0.1667, 0.1667, 0.1551], ["Ga", 0.3333, 0.5, 0.1551], ["Ga", 0.5, 0.8333, 0.1551], ["Ga", 0.5, 0.3333, 0.1551], ["Ga", 0.6667, 0.6667, 0.1551], ["Ga", 0.8333, 1.0, 0.1551], ["Ga", 0.6667, 0.1667, 0.1551], ["Ga", 0.8333, 0.5, 0.1551], ["Ga", 0.0, 0.8333, 0.1551], ["Ga", 1.0, 0.3333, 0.1551], ["N", 0.0, 0.5, 0.1678], ["N", 0.1667, 0.8333, 0.1678], ["N", 0.0, 0.0, 0.1678], ["N", 0.1667, 0.3333, 0.1678], ["N", 0.3333, 0.6667, 0.1678], ["N", 0.3333, 0.1667, 0.1678], ["N", 0.5, 0.5, 0.1678], ["N", 0.6667, 0.8333, 0.1678], ["N", 0.5, 0.0, 0.1678], ["N", 0.6667, 0.3333, 0.1678], ["N", 0.8333, 0.6667, 0.1678], ["N", 0.8333, 0.1667, 0.1678], ["Ga", 0.0, 0.5, 0.2067], ["Ga", 0.1667, 0.8333, 0.2067], ["Ga", 0.0, 0.0, 0.2067], ["Ga", 0.1667, 0.3333, 0.2067], ["Ga", 0.3333, 0.6667, 0.2067], ["Ga", 0.3333, 0.1667, 0.2067], ["Ga", 0.5, 0.5, 0.2067], ["Ga", 0.6667, 0.8333, 0.2067], ["Ga", 0.5, 0.0, 0.2067], ["Ga", 0.6667, 0.3333, 0.2067], ["Ga", 0.8333, 0.6667, 0.2067], ["Ga", 0.8333, 0.1667, 0.2067], ["N", 0.1667, 0.6667, 0.2195], ["N", 0.3333, 1.0, 0.2195], ["N", 0.1667, 0.1667, 0.2195], ["N", 0.3333, 0.5, 0.2195], ["N", 0.5, 0.8333, 0.2195], ["N", 0.5, 0.3333, 0.2195], ["N", 0.6667, 0.6667, 0.2195], ["N", 0.8333, 1.0, 0.2195], ["N", 0.6667, 0.1667, 0.2195], ["N", 0.8333, 0.5, 0.2195], ["N", 0.0, 0.8333, 0.2195], ["N", 1.0, 0.3333, 0.2195], ["H", 0.3333, 1.0, 0.2398], ["H", 0.1667, 0.1667, 0.2398], ["H", 0.3333, 0.5, 0.2398], ["H", 0.5, 0.8333, 0.2398], ["H", 0.6667, 0.6667, 0.2398], ["H", 0.6667, 0.1667, 0.2398], ["H", 0.8333, 0.5, 0.2398], ["H", 0.0, 0.8333, 0.2398], ["H", 1.0, 0.3333, 0.2398], ["O", 0.807, 0.406, 0.6779], ["O", 0.7263, 0.661, 0.8346], ["O", 0.8835, 0.1436, 0.6797], ["O", 0.0662, 0.9127, 0.9212], ["Ge", 0.8343, 0.9914, 0.9524], ["O", 0.2003, 0.5701, 0.5882], ["O", 0.9849, 0.9069, 0.8242], ["O", 0.1393, 0.0049, 0.7455], ["O", 0.6386, 0.9845, 0.6457], ["O", 0.3244, 0.3058, 0.9009], ["O", 0.7541, 0.9491, 0.8262], ["Ge", 0.6542, 0.2746, 0.8573], ["Ge", 0.6877, 0.9096, 0.7256], ["O", 0.0187, 0.1958, 0.8252], ["Ge", 0.3989, 0.8866, 0.7272], ["O", 0.2364, 0.773, 0.7397], ["Ge", 0.1961, 0.6991, 0.9519], ["Ge", 0.3842, 0.0252, 0.6759], ["O", 0.4242, 0.0608, 0.736], ["Ge", 0.6715, 0.5543, 0.9416], ["O", 0.5017, 0.93, 0.8104], ["Ge", 0.6872, 0.5204, 0.6221], ["O", 0.9889, 0.537, 0.7648], ["O", 0.6785, 0.3338, 0.8246], ["Ge", 0.8928, 0.8493, 0.9089], ["O", 0.8467, 0.9215, 0.6451], ["O", 0.6873, 0.1356, 0.8545], ["O", 0.2536, 0.4586, 0.6364], ["O", 0.4863, 0.4308, 0.8162], ["O", 0.0059, 0.7052, 0.8617], ["O", 0.9798, 0.3134, 0.6353], ["O", 0.494, 0.8398, 0.8568], ["O", 0.4469, 0.5528, 0.5904], ["O", 0.2269, 0.3896, 0.8544], ["O", 0.9935, 0.029, 0.9659], ["O", 0.3434, 0.7049, 0.965], ["O", 0.4191, 0.7299, 0.6273], ["Ge", 0.2186, 0.0066, 0.9401], ["Ge", 0.6026, 0.3907, 0.8017], ["O", 0.8905, 0.8625, 0.8747], ["O", 0.5218, 0.2486, 0.7787], ["Ge", 0.9137, 0.192, 0.7135], ["O", 0.8135, 0.8718, 0.7379], ["O", 0.6695, 0.8618, 0.6917], ["Ge", 0.875, 0.3276, 0.8964], ["O", 0.2175, 0.7382, 0.9183], ["O", 0.501, 0.546, 0.8693], ["O", 0.6545, 0.6562, 0.6309], ["Ge", 0.0491, 0.324, 0.8483], ["Ge", 0.4544, 0.2625, 0.9057], ["O", 0.2189, 0.8514, 0.5957], ["O", 0.2721, 0.1369, 0.9641], ["O", 0.5346, 0.0461, 0.962], ["O", 0.2217, 0.7185, 0.8176], ["O", 0.7303, 0.3383, 0.9659], ["Ge", 0.9272, 0.0226, 0.8161], ["Ge", 0.6551, 0.3074, 0.6602], ["Ge", 0.0223, 0.7043, 0.6192], ["Ge", 0.3329, 0.4436, 0.8825], ["Ge", 0.5433, 0.5851, 0.8357], ["Ge", 0.0011, 0.9765, 0.6271], ["O", 0.8633, 0.3887, 0.5868], ["O", 0.7948, 0.3954, 0.876], ["O", 0.9644, 0.616, 0.7129], ["Ge", 0.0563, 0.6824, 0.743], ["O", 0.5771, 0.3937, 0.6456], ["O", 0.1992, 0.6347, 0.865], ["O", 0.0089, 0.4755, 0.9113], ["Ge", 0.2409, 0.5993, 0.6219], ["O", 0.959, 0.9529, 0.5938], ["O", 0.4999, 0.2384, 0.873], ["O", 0.3967, 0.8916, 0.6923], ["O", 0.7049, 0.3519, 0.7312], ["Ge", 0.2796, 0.0995, 0.7249], ["Ge", 0.5334, 0.6788, 0.6136], ["Ge", 0.9034, 0.6094, 0.7843], ["O", 0.6926, 0.2417, 0.6312], ["O", 0.9582, 0.2539, 0.8783], ["Ge", 0.8997, 0.7662, 0.8474], ["O", 0.3632, 0.0887, 0.9182], ["Ge", 0.6378, 0.9887, 0.6115], ["O", 0.6413, 0.8453, 0.5958], ["O", 0.2882, 0.5311, 0.9059], ["O", 0.0597, 0.8611, 0.6358], ["O", 0.658, 0.4758, 0.5882], ["Ge", 0.1246, 0.2942, 0.6249], ["O", 0.4066, 0.276, 0.7297], ["O", 0.6884, 0.8478, 0.9651], ["O", 0.1977, 0.8593, 0.9628], ["O", 0.8242, 0.1451, 0.9637], ["O", 0.542, 0.179, 0.6822], ["O", 0.003, 0.4397, 0.8339], ["O", 0.7499, 0.0902, 0.7291], ["O", 0.0319, 0.1496, 0.7274], ["Ge", 0.3904, 0.7652, 0.8273], ["O", 0.9673, 0.3671, 0.7167], ["Ge", 0.1752, 0.5943, 0.8982], ["O", 0.5178, 0.8391, 0.7387], ["Ge", 0.5421, 0.2569, 0.7449], ["O", 0.9488, 0.6408, 0.8167], ["O", 0.7511, 0.6811, 0.916], ["Ge", 0.691, 0.1845, 0.9502], ["O", 0.3659, 0.9981, 0.6424], ["O", 0.3522, 0.1545, 0.5954], ["O", 0.6018, 0.3921, 0.9229], ["O", 0.7398, 0.2021, 0.9168], ["O", 0.1193, 0.1466, 0.639], ["Ge", 0.6224, 0.9804, 0.8373], ["Ge", 0.979, 0.0058, 0.7501], ["O", 0.047, 0.5537, 0.9639], ["Ge", 0.3466, 0.0088, 0.6086], ["O", 0.5237, 0.5196, 0.9607], ["Ge", 0.7663, 0.9796, 0.6666], ["O", 0.8566, 0.5721, 0.6323], ["O", 0.7922, 0.1269, 0.5968], ["O", 0.1255, 0.6454, 0.6358], ["O", 0.9769, 0.6747, 0.585], ["O", 0.9503, 0.0466, 0.7812], ["O", 0.2503, 0.0418, 0.6919], ["O", 0.1094, 0.2676, 0.5913], ["O", 0.9768, 0.7592, 0.7623], ["O", 0.8465, 0.9759, 0.9185], ["Ge", 0.0744, 0.6238, 0.8397], ["O", 0.4476, 0.6469, 0.8182], ["Ge", 0.8491, 0.2932, 0.6145], ["Ge", 0.8562, 0.4348, 0.711], ["O", 0.8141, 0.6247, 0.9635], ["O", 0.5032, 0.0053, 0.5955], ["O", 0.7225, 0.5199, 0.7801]]}, "structure_after_r2scan": {"lattice_angstrom": [[9.567, 5.524, 0.0], [-9.567, 5.524, 0.0], [0.0, 0.0, 50.251]], "sites_fractional": [["Ga", 0.9961, 0.5011, 0.5599], ["Ga", 0.1572, 0.8235, 0.5588], ["Ga", 0.9985, 0.9997, 0.5595], ["Ga", 0.1651, 0.3315, 0.5579], ["Ga", 0.3181, 0.6518, 0.5571], ["Ga", 0.3339, 0.1637, 0.5583], ["Ga", 0.5016, 0.4995, 0.559], ["Ga", 0.6668, 0.833, 0.5564], ["Ga", 0.4974, 0.9976, 0.5554], ["Ga", 0.6735, 0.3496, 0.5597], ["Ga", 0.8422, 0.6622, 0.5589], ["Ga", 0.8339, 0.1718, 0.5577], ["N", 0.1608, 0.6641, 0.5442], ["N", 0.3302, 0.9954, 0.5454], ["N", 0.1668, 0.1628, 0.5462], ["N", 0.3317, 0.4943, 0.5444], ["N", 0.4937, 0.8259, 0.5462], ["N", 0.4981, 0.332, 0.5461], ["N", 0.6722, 0.6681, 0.5471], ["N", 0.8315, 0.0025, 0.546], ["N", 0.6644, 0.171, 0.547], ["N", 0.8344, 0.4998, 0.5434], ["N", 0.9994, 0.8369, 0.5452], ["N", 0.0003, 0.3343, 0.5452], ["Ga", 0.1648, 0.6661, 0.5063], ["Ga", 0.3316, 0.9991, 0.5066], ["Ga", 0.1666, 0.166, 0.5071], ["Ga", 0.3327, 0.4986, 0.5063], ["Ga", 0.4982, 0.8313, 0.5064], ["Ga", 0.4998, 0.3332, 0.5071], ["Ga", 0.6681, 0.666, 0.5072], ["Ga", 0.8344, 0.001, 0.5067], ["Ga", 0.6673, 0.1691, 0.507], ["Ga", 0.8341, 0.5001, 0.506], ["Ga", 0.0001, 0.8338, 0.5069], ["Ga", 0.0007, 0.3347, 0.5068], ["N", 0.0, 0.5, 0.4939], ["N", 0.1667, 0.8333, 0.4939], ["N", 0.0, 0.0, 0.4939], ["N", 0.1667, 0.3333, 0.4939], ["N", 0.3333, 0.6667, 0.4939], ["N", 0.3333, 0.1667, 0.4939], ["N", 0.5, 0.5, 0.4939], ["N", 0.6667, 0.8333, 0.4939], ["N", 0.5, 0.0, 0.4939], ["N", 0.6667, 0.3333, 0.4939], ["N", 0.8333, 0.6667, 0.4939], ["N", 0.8333, 0.1667, 0.4939], ["Ga", 0.0, 0.5, 0.455], ["Ga", 0.1667, 0.8333, 0.455], ["Ga", 0.0, 0.0, 0.455], ["Ga", 0.1667, 0.3333, 0.455], ["Ga", 0.3333, 0.6667, 0.455], ["Ga", 0.3333, 0.1667, 0.455], ["Ga", 0.5, 0.5, 0.455], ["Ga", 0.6667, 0.8333, 0.455], ["Ga", 0.5, 0.0, 0.455], ["Ga", 0.6667, 0.3333, 0.455], ["Ga", 0.8333, 0.6667, 0.455], ["Ga", 0.8333, 0.1667, 0.455], ["N", 0.1667, 0.6667, 0.4422], ["N", 0.3333, 1.0, 0.4422], ["N", 0.1667, 0.1667, 0.4422], ["N", 0.3333, 0.5, 0.4422], ["N", 0.5, 0.8333, 0.4422], ["N", 0.5, 0.3333, 0.4422], ["N", 0.6667, 0.6667, 0.4422], ["N", 0.8333, 1.0, 0.4422], ["N", 0.6667, 0.1667, 0.4422], ["N", 0.8333, 0.5, 0.4422], ["N", 0.0, 0.8333, 0.4422], ["N", 1.0, 0.3333, 0.4422], ["Ga", 0.1667, 0.6667, 0.4033], ["Ga", 0.3333, 1.0, 0.4033], ["Ga", 0.1667, 0.1667, 0.4033], ["Ga", 0.3333, 0.5, 0.4033], ["Ga", 0.5, 0.8333, 0.4033], ["Ga", 0.5, 0.3333, 0.4033], ["Ga", 0.6667, 0.6667, 0.4033], ["Ga", 0.8333, 1.0, 0.4033], ["Ga", 0.6667, 0.1667, 0.4033], ["Ga", 0.8333, 0.5, 0.4033], ["Ga", 0.0, 0.8333, 0.4033], ["Ga", 1.0, 0.3333, 0.4033], ["N", 0.0, 0.5, 0.3906], ["N", 0.1667, 0.8333, 0.3906], ["N", 0.0, 0.0, 0.3906], ["N", 0.1667, 0.3333, 0.3906], ["N", 0.3333, 0.6667, 0.3906], ["N", 0.3333, 0.1667, 0.3906], ["N", 0.5, 0.5, 0.3906], ["N", 0.6667, 0.8333, 0.3906], ["N", 0.5, 0.0, 0.3906], ["N", 0.6667, 0.3333, 0.3906], ["N", 0.8333, 0.6667, 0.3906], ["N", 0.8333, 0.1667, 0.3906], ["Ga", 0.0, 0.5, 0.3516], ["Ga", 0.1667, 0.8333, 0.3516], ["Ga", 0.0, 0.0, 0.3516], ["Ga", 0.1667, 0.3333, 0.3516], ["Ga", 0.3333, 0.6667, 0.3516], ["Ga", 0.3333, 0.1667, 0.3516], ["Ga", 0.5, 0.5, 0.3516], ["Ga", 0.6667, 0.8333, 0.3516], ["Ga", 0.5, 0.0, 0.3516], ["Ga", 0.6667, 0.3333, 0.3516], ["Ga", 0.8333, 0.6667, 0.3516], ["Ga", 0.8333, 0.1667, 0.3516], ["N", 0.1667, 0.6667, 0.3389], ["N", 0.3333, 1.0, 0.3389], ["N", 0.1667, 0.1667, 0.3389], ["N", 0.3333, 0.5, 0.3389], ["N", 0.5, 0.8333, 0.3389], ["N", 0.5, 0.3333, 0.3389], ["N", 0.6667, 0.6667, 0.3389], ["N", 0.8333, 1.0, 0.3389], ["N", 0.6667, 0.1667, 0.3389], ["N", 0.8333, 0.5, 0.3389], ["N", 0.0, 0.8333, 0.3389], ["N", 1.0, 0.3333, 0.3389], ["H", 0.3333, 1.0, 0.3186], ["H", 0.1667, 0.1667, 0.3186], ["H", 0.3333, 0.5, 0.3186], ["H", 0.5, 0.8333, 0.3186], ["H", 0.6667, 0.6667, 0.3186], ["H", 0.6667, 0.1667, 0.3186], ["H", 0.8333, 0.5, 0.3186], ["H", 0.0, 0.8333, 0.3186], ["H", 1.0, 0.3333, 0.3186], ["Ga", 0.0039, 0.5078, 0.9992], ["Ga", 0.1707, 0.8384, 0.0011], ["Ga", 0.001, 0.0016, 0.001], ["Ga", 0.1696, 0.3341, 0.0054], ["Ga", 0.3378, 0.6719, 0.0004], ["Ga", 0.3318, 0.163, 0.9984], ["Ga", 0.5077, 0.5019, 0.9968], ["Ga", 0.6675, 0.8316, 0.0011], ["Ga", 0.5045, 0.0014, 0.9991], ["Ga", 0.6742, 0.3337, 0.0003], ["Ga", 0.8299, 0.6606, 0.9986], ["Ga", 0.8339, 0.1638, 0.0016], ["N", 0.1706, 0.6718, 0.0137], ["N", 0.3382, 0.0024, 0.0127], ["N", 0.169, 0.1679, 0.0137], ["N", 0.3389, 0.5018, 0.0114], ["N", 0.5035, 0.8363, 0.0132], ["N", 0.5012, 0.3311, 0.0107], ["N", 0.6671, 0.6647, 0.013], ["N", 0.8348, 0.0003, 0.0143], ["N", 0.6699, 0.1657, 0.0138], ["N", 0.8375, 0.5004, 0.0135], ["N", 0.9995, 0.8318, 0.0117], ["N", 0.0017, 0.3357, 0.0117], ["Ga", 0.1671, 0.6676, 0.0518], ["Ga", 0.3346, 0.0006, 0.0514], ["Ga", 0.1672, 0.1655, 0.0524], ["Ga", 0.3366, 0.5022, 0.0515], ["Ga", 0.5009, 0.8348, 0.0516], ["Ga", 0.5001, 0.3331, 0.0503], ["Ga", 0.6669, 0.6661, 0.0513], ["Ga", 0.833, 0.9996, 0.0522], ["Ga", 0.6663, 0.1663, 0.0519], ["Ga", 0.8338, 0.5004, 0.0516], ["Ga", 0.9991, 0.8319, 0.0511], ["Ga", 0.9987, 0.334, 0.0518], ["N", 0.0, 0.5, 0.0644], ["N", 0.1667, 0.8333, 0.0644], ["N", 0.0, 0.0, 0.0644], ["N", 0.1667, 0.3333, 0.0644], ["N", 0.3333, 0.6667, 0.0644], ["N", 0.3333, 0.1667, 0.0644], ["N", 0.5, 0.5, 0.0644], ["N", 0.6667, 0.8333, 0.0644], ["N", 0.5, 0.0, 0.0644], ["N", 0.6667, 0.3333, 0.0644], ["N", 0.8333, 0.6667, 0.0644], ["N", 0.8333, 0.1667, 0.0644], ["Ga", 0.0, 0.5, 0.1034], ["Ga", 0.1667, 0.8333, 0.1034], ["Ga", 0.0, 0.0, 0.1034], ["Ga", 0.1667, 0.3333, 0.1034], ["Ga", 0.3333, 0.6667, 0.1034], ["Ga", 0.3333, 0.1667, 0.1034], ["Ga", 0.5, 0.5, 0.1034], ["Ga", 0.6667, 0.8333, 0.1034], ["Ga", 0.5, 0.0, 0.1034], ["Ga", 0.6667, 0.3333, 0.1034], ["Ga", 0.8333, 0.6667, 0.1034], ["Ga", 0.8333, 0.1667, 0.1034], ["N", 0.1667, 0.6667, 0.1161], ["N", 0.3333, 1.0, 0.1161], ["N", 0.1667, 0.1667, 0.1161], ["N", 0.3333, 0.5, 0.1161], ["N", 0.5, 0.8333, 0.1161], ["N", 0.5, 0.3333, 0.1161], ["N", 0.6667, 0.6667, 0.1161], ["N", 0.8333, 1.0, 0.1161], ["N", 0.6667, 0.1667, 0.1161], ["N", 0.8333, 0.5, 0.1161], ["N", 0.0, 0.8333, 0.1161], ["N", 1.0, 0.3333, 0.1161], ["Ga", 0.1667, 0.6667, 0.1551], ["Ga", 0.3333, 1.0, 0.1551], ["Ga", 0.1667, 0.1667, 0.1551], ["Ga", 0.3333, 0.5, 0.1551], ["Ga", 0.5, 0.8333, 0.1551], ["Ga", 0.5, 0.3333, 0.1551], ["Ga", 0.6667, 0.6667, 0.1551], ["Ga", 0.8333, 1.0, 0.1551], ["Ga", 0.6667, 0.1667, 0.1551], ["Ga", 0.8333, 0.5, 0.1551], ["Ga", 0.0, 0.8333, 0.1551], ["Ga", 1.0, 0.3333, 0.1551], ["N", 0.0, 0.5, 0.1678], ["N", 0.1667, 0.8333, 0.1678], ["N", 0.0, 0.0, 0.1678], ["N", 0.1667, 0.3333, 0.1678], ["N", 0.3333, 0.6667, 0.1678], ["N", 0.3333, 0.1667, 0.1678], ["N", 0.5, 0.5, 0.1678], ["N", 0.6667, 0.8333, 0.1678], ["N", 0.5, 0.0, 0.1678], ["N", 0.6667, 0.3333, 0.1678], ["N", 0.8333, 0.6667, 0.1678], ["N", 0.8333, 0.1667, 0.1678], ["Ga", 0.0, 0.5, 0.2067], ["Ga", 0.1667, 0.8333, 0.2067], ["Ga", 0.0, 0.0, 0.2067], ["Ga", 0.1667, 0.3333, 0.2067], ["Ga", 0.3333, 0.6667, 0.2067], ["Ga", 0.3333, 0.1667, 0.2067], ["Ga", 0.5, 0.5, 0.2067], ["Ga", 0.6667, 0.8333, 0.2067], ["Ga", 0.5, 0.0, 0.2067], ["Ga", 0.6667, 0.3333, 0.2067], ["Ga", 0.8333, 0.6667, 0.2067], ["Ga", 0.8333, 0.1667, 0.2067], ["N", 0.1667, 0.6667, 0.2195], ["N", 0.3333, 1.0, 0.2195], ["N", 0.1667, 0.1667, 0.2195], ["N", 0.3333, 0.5, 0.2195], ["N", 0.5, 0.8333, 0.2195], ["N", 0.5, 0.3333, 0.2195], ["N", 0.6667, 0.6667, 0.2195], ["N", 0.8333, 1.0, 0.2195], ["N", 0.6667, 0.1667, 0.2195], ["N", 0.8333, 0.5, 0.2195], ["N", 0.0, 0.8333, 0.2195], ["N", 1.0, 0.3333, 0.2195], ["H", 0.3333, 1.0, 0.2398], ["H", 0.1667, 0.1667, 0.2398], ["H", 0.3333, 0.5, 0.2398], ["H", 0.5, 0.8333, 0.2398], ["H", 0.6667, 0.6667, 0.2398], ["H", 0.6667, 0.1667, 0.2398], ["H", 0.8333, 0.5, 0.2398], ["H", 0.0, 0.8333, 0.2398], ["H", 1.0, 0.3333, 0.2398], ["O", 0.7876, 0.3868, 0.6793], ["O", 0.6984, 0.6178, 0.8387], ["O", 0.8635, 0.1295, 0.6821], ["O", 0.0612, 0.9018, 0.9212], ["Ge", 0.8273, 0.9814, 0.952], ["O", 0.2135, 0.575, 0.5885], ["O", 0.9479, 0.8527, 0.8233], ["O", 0.0895, 0.954, 0.7397], ["O", 0.6368, 0.9716, 0.6455], ["O", 0.3099, 0.2779, 0.9042], ["O", 0.7257, 0.91, 0.8253], ["Ge", 0.6306, 0.2376, 0.8565], ["Ge", 0.656, 0.8817, 0.7257], ["O", 0.9979, 0.1458, 0.8298], ["Ge", 0.3673, 0.8577, 0.7263], ["O", 0.1994, 0.7427, 0.7362], ["Ge", 0.1926, 0.6898, 0.9521], ["Ge", 0.3687, 0.0058, 0.6748], ["O", 0.386, 0.0279, 0.736], ["Ge", 0.6668, 0.5392, 0.9416], ["O", 0.473, 0.8896, 0.8112], ["Ge", 0.696, 0.5144, 0.6218], ["O", 0.9614, 0.5091, 0.7652], ["O", 0.6393, 0.2762, 0.8227], ["Ge", 0.8865, 0.835, 0.9093], ["O", 0.8534, 0.9151, 0.6483], ["O", 0.6627, 0.0974, 0.8551], ["O", 0.2477, 0.4483, 0.6372], ["O", 0.46, 0.3926, 0.82], ["O", 0.9826, 0.6666, 0.8628], ["O", 0.9706, 0.2889, 0.637], ["O", 0.4692, 0.8041, 0.858], ["O", 0.4495, 0.5306, 0.5923], ["O", 0.205, 0.3461, 0.857], ["O", 0.986, 0.0182, 0.9656], ["O", 0.3417, 0.6998, 0.965], ["O", 0.4267, 0.7166, 0.6287], ["Ge", 0.2128, 0.9958, 0.9405], ["Ge", 0.571, 0.3548, 0.8029], ["O", 0.8833, 0.8424, 0.8749], ["O", 0.4751, 0.2226, 0.7784], ["Ge", 0.881, 0.1688, 0.7163], ["O", 0.7745, 0.8423, 0.741], ["O", 0.657, 0.8427, 0.6917], ["Ge", 0.8504, 0.3006, 0.8965], ["O", 0.202, 0.7131, 0.918], ["O", 0.4736, 0.5181, 0.8728], ["O", 0.6707, 0.6567, 0.6294], ["Ge", 0.0286, 0.2839, 0.8504], ["Ge", 0.4473, 0.2434, 0.9064], ["O", 0.2149, 0.8471, 0.595], ["O", 0.2635, 0.1256, 0.9645], ["O", 0.5249, 0.0341, 0.9629], ["O", 0.1937, 0.679, 0.8195], ["O", 0.7205, 0.3277, 0.9655], ["Ge", 0.9016, 0.9792, 0.8176], ["Ge", 0.6429, 0.2917, 0.6597], ["Ge", 0.0259, 0.6966, 0.6192], ["Ge", 0.3058, 0.409, 0.8857], ["Ge", 0.516, 0.548, 0.8391], ["Ge", 0.9985, 0.9671, 0.6276], ["O", 0.8713, 0.3805, 0.5876], ["O", 0.7759, 0.3637, 0.8735], ["O", 0.9193, 0.5908, 0.7157], ["Ge", 0.0233, 0.658, 0.7445], ["O", 0.5769, 0.387, 0.6442], ["O", 0.1689, 0.5865, 0.8666], ["O", 0.9752, 0.45, 0.9125], ["Ge", 0.2475, 0.594, 0.6224], ["O", 0.9526, 0.9474, 0.5945], ["O", 0.4831, 0.2141, 0.8733], ["O", 0.3826, 0.8746, 0.6917], ["O", 0.6612, 0.3213, 0.731], ["Ge", 0.2411, 0.0619, 0.7229], ["Ge", 0.5382, 0.6668, 0.6134], ["Ge", 0.874, 0.5733, 0.7863], ["O", 0.6893, 0.2294, 0.6313], ["O", 0.9388, 0.2255, 0.8809], ["Ge", 0.8745, 0.7271, 0.8496], ["O", 0.3616, 0.0711, 0.9196], ["Ge", 0.6343, 0.9774, 0.6114], ["O", 0.6369, 0.834, 0.5953], ["O", 0.2485, 0.4858, 0.9091], ["O", 0.0574, 0.8514, 0.6356], ["O", 0.6701, 0.4734, 0.5879], ["Ge", 0.1213, 0.2844, 0.6253], ["O", 0.3609, 0.2383, 0.729], ["O", 0.682, 0.8393, 0.9652], ["O", 0.1916, 0.8487, 0.9627], ["O", 0.8162, 0.1357, 0.9632], ["O", 0.5209, 0.1643, 0.6808], ["O", 0.9838, 0.3957, 0.8341], ["O", 0.7124, 0.0607, 0.7297], ["O", 0.9957, 0.1232, 0.7306], ["Ge", 0.3632, 0.7262, 0.8288], ["O", 0.9296, 0.3418, 0.7206], ["Ge", 0.1452, 0.5589, 0.9002], ["O", 0.4827, 0.8052, 0.7375], ["Ge", 0.499, 0.2261, 0.7449], ["O", 0.9114, 0.5812, 0.819], ["O", 0.7474, 0.6648, 0.9158], ["Ge", 0.6785, 0.1712, 0.9504], ["O", 0.3593, 0.9752, 0.6414], ["O", 0.3567, 0.1507, 0.5953], ["O", 0.5969, 0.3781, 0.9222], ["O", 0.7123, 0.1775, 0.9165], ["O", 0.1229, 0.1383, 0.6383], ["Ge", 0.5963, 0.9423, 0.8377], ["Ge", 0.9451, 0.9726, 0.7511], ["O", 0.0448, 0.5439, 0.9642], ["Ge", 0.3455, 0.0018, 0.6081], ["O", 0.5192, 0.5047, 0.9606], ["Ge", 0.7591, 0.9662, 0.6677], ["O", 0.863, 0.5614, 0.633], ["O", 0.7878, 0.1165, 0.5969], ["O", 0.1331, 0.6427, 0.6358], ["O", 0.9753, 0.6644, 0.5852], ["O", 0.9428, 0.0189, 0.7832], ["O", 0.2274, 0.0134, 0.6895], ["O", 0.1033, 0.2669, 0.5915], ["O", 0.9499, 0.7314, 0.7662], ["O", 0.8375, 0.9602, 0.9182], ["Ge", 0.0461, 0.5781, 0.8411], ["O", 0.4208, 0.6072, 0.8205], ["Ge", 0.8482, 0.282, 0.6153], ["Ge", 0.8203, 0.4094, 0.7132], ["O", 0.8089, 0.6152, 0.9637], ["O", 0.4998, 0.994, 0.5953], ["O", 0.6931, 0.4857, 0.7817]]}, "definitions": "The barrier for holes is the channel's valence edge less the insulator's, and that for electrons is the insulator's conduction edge less the channel's. By our own rule, the glass's valence edge passes over one filled level for every 20 anions, which in oxides usually puts it 0.2 to 0.7 eV under the highest, and with nitrogen can put it further. Its conduction edge passes over up to as many empty levels that are spread over fewer than ten atoms.", "run_times": ["r²SCAN and HSE06 on the channel's crystal (4 atoms): 11 s on 16 vCPUs (Intel Xeon).", "melt, quench and vibrations of the glass with PET-MAD, 6 runs (114 atoms): 2,234 to 2,953 s each on 4 vCPUs (AMD EPYC).", "r²SCAN relaxation of the glass in the DFT code, 6 runs (114 atoms): 148 to 634 s each on 16 vCPUs (AMD EPYC, Intel Xeon).", "levels of the glass in the DFT code, once with HSE06 and twice with dielectric-dependent PBE0, 6 runs (114 atoms): 408 to 4,064 s each on 16 vCPUs (AMD EPYC, Intel Xeon).", "melt and quench of the insulator on the channel with PET-MAD, 10 runs (297 atoms): 1,083 to 3,598 s each on 16 vCPUs (AMD EPYC).", "r²SCAN relaxation of the stack in the DFT code, 10 runs (387 atoms): 411 to 898 s each on 16 vCPUs (AMD EPYC, Intel Xeon)."]}